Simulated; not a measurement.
{"formula": "Gd(CN2)Cl", "space_group": "P2_1/m", "property": "magnetic ground state among collinear orders", "method": {"name": "r²SCAN", "program": "dft", "known_error": "On compounds whose moments are Gd's in our tests, it told rightly whether a magnet has a net moment or is an antiferromagnet in 74 of 88, and gave a net moment to 14 of the 68 antiferromagnets. Its competing phases and elements may have used any of our builds. Put on one zero, their energies agreed within 0.13 meV per atom in nine of ten, but about one magnetic run in fifty ended in another state."}, "notes": ["The moments are spins alone, and a site's is that within a sphere whose radius is about 0.4 of its atom's shortest bond.", "The gap in r²SCAN is typically 20 to 30% too narrow, by our tests."], "caution": "Some of these results are doubtful; see the notes after them.", "structure": {"cell": {"a": 5.32, "b": 3.75, "c": 7.397, "beta": 98.35}, "sites": [["Gd", "2e", 0.1607, 0.25, 0.234], ["C", "2e", 0.3522, 0.25, 0.8574], ["N", "2e", 0.1267, 0.25, 0.8825], ["N", "2e", 0.5734, 0.25, 0.837], ["Cl", "2e", 0.7522, 0.25, 0.4667]], "relaxed_in": "r²SCAN", "starting_structure": "a calculated one, made by putting other elements into a structure from the Materials Project or the Crystallography Open Database and relaxing it with the learned potential PET-OMat"}, "values": {"magnetic_order": "antiferromagnetic", "kind_of_order_is_decided_in_this_method": true, "net_moment_μB_per_formula_unit": 0.0, "site_moments_μB": {"Gd": [6.91, -6.91]}, "list_of_orders": [{"order": "the ground state's order (spins opposed in all of the Gd–Gd pairs at 3.75 Å, half at 4.09 Å, half at 5.28 Å, all at 5.32 Å and none at 7.40 Å)", "energy_meV_per_magnetic_atom": -1.0}, {"order": "spins opposed in all of the Gd–Gd pairs at 3.75 Å, half at 4.09 Å, half at 5.28 Å, all at 5.32 Å and all at 7.40 Å", "energy_meV_per_magnetic_atom": -1.0}, {"order": "spins opposed in all of the Gd–Gd pairs at 3.75 Å, half at 4.09 Å, half at 5.28 Å, none at 5.32 Å and all at 7.40 Å", "energy_meV_per_magnetic_atom": -0.9}, {"order": "spins opposed in all of the Gd–Gd pairs at 3.75 Å, half at 4.09 Å, half at 5.28 Å, none at 5.32 Å and none at 7.40 Å", "energy_meV_per_magnetic_atom": -0.9}, {"order": "parallel spins", "energy_meV_per_magnetic_atom": 0}]}, "ground_state": {"method": "r²SCAN", "program": "dft", "energy_above_hull_meV_per_atom": 0}, "notes_on_the_results": {"notes": ["By their coarse meshes of k-points, the list's energies can be several meV off.", "Spins are opposed in all of the Gd–Gd pairs at 3.75 Å and in half at 4.09 Å. The spins form alternating (110) layers, 3.1 Å apart.", "This is the lowest state found from 12 collinear starts. The list's distances and energies, per Gd, are from rougher runs with fewer k-points, on the structure relaxed from parallel spins. With the full k-points, and relaxed only where that promised a gain, this state lies 1.0 meV per Gd below parallel spins. Relaxing this order promised next to no gain, so its structure is the one to which the parallel start relaxed. The list leaves out further states, from −0.7 up."]}}